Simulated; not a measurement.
{"formula": "PdPt2B2", "space_group": "Cc", "property": "electric field gradients and quadrupole couplings", "method": {"name": "r²SCAN", "program": "our DFT code", "known_error": "These runs use's own PAW data, which differ from the ground state's."}, "notes": ["The gradients are for atoms at rest. Vzz is the tensor's principal value of largest size. A coupling is the size of eQVzz/h, for the isotope's tabulated quadrupole moment Q (Stone, IAEA, INDC(NDS)-0833, 2021). A site's number counts its element's sites in the structure's order.", "Spin–orbit coupling is left out, which can move the gradients at and beside Pt. In our tests it moved some heavy elements' by next to nothing, and Bi's in Bi₂Se₃ by over half."], "caution": "Some of these results are doubtful; see the notes after them.", "structure": {"cell": {"a": 8.961, "b": 5.848, "c": 5.322, "beta": 118.82}, "sites": [["Pd", "4a", 0, 0.0831, 0], ["Pt", "4a", 0.1646, 0.4255, 0.8307], ["Pt", "4a", 0.323, 0.0914, 0.6425], ["B", "4a", 0.0669, 0.2596, 0.4251], ["B", "4a", 0.2598, 0.2453, 0.2254]], "relaxed_in": "r²SCAN", "starting_structure": "a calculated one from the Alexandria database"}, "values": {"sites": {"Pd": {"Vzz_1e21_V_per_m2": -8.35, "asymmetry": 0.03, "isotope": "105Pd", "quadrupole_coupling_size_MHz": 133, "highest_NQR_line_MHz": 40.0}, "Pt1": {"Vzz_1e21_V_per_m2": -16.3, "asymmetry": 0.08, "Vzz_axis": "at 55° to its shortest bond (to B)"}, "Pt2": {"Vzz_1e21_V_per_m2": -15.1, "asymmetry": 0.12, "Vzz_axis": "at 53° to its shortest bond (to B)"}, "B1": {"Vzz_1e21_V_per_m2": 1.06, "asymmetry": 0.14, "isotope": "11B", "quadrupole_coupling_size_MHz": 1.04, "highest_NQR_line_MHz": 0.523}, "B2": {"Vzz_1e21_V_per_m2": 1.15, "asymmetry": 0.4, "isotope": "11B", "quadrupole_coupling_size_MHz": 1.13, "highest_NQR_line_MHz": 0.581}}}, "ground_state": {"method": "r²SCAN", "program": "our DFT code", "energy_above_hull_meV_per_atom": 42, "magnetic_order": "none"}, "notes_on_the_results": {"notes": ["By Löwdin's projections in our DFT code, Pt1's d orbitals hold 8.79 electrons, and dxy + dx²−y² − (dxz + dyz)/2 − dz² is −0.02, with z along the axis of Vzz; Pt2's d orbitals hold 8.78 electrons, and dxy + dx²−y² − (dxz + dyz)/2 − dz² is −0.02, with z along the axis of Vzz. These counts move charge from anions to cations, so they compare only between sites with like neighbours, and to about 0.03 electron. A positive imbalance makes Vzz more positive, but uneven p orbitals, which aren't counted, often outweigh it.", "The gradient at Pd, Pt1 and Pt2 is what is left of large parts that cancel. In our repeats of gradients over 0.3 × 10²¹ V/m² that passed our other checks, our DFT code's and VASP's sizes differed by over a quarter at 3 of 36 sites of Pd.", "At Pd, B1 and B2, a coarser mesh of k-points may change the gradient by up to a quarter, or by 0.04 × 10²¹ V/m² where it is small.", "We haven't compared a gradient at Pt1 and Pt2 with measurement, so the known error doesn't cover it."]}, "run_times": {"this_property": ["Our DFT code, r²SCAN single point with electric field gradients (10 atoms, 3,332 k-points): 62 s on 16 vCPUs (Intel Xeon).", "Our DFT code, r²SCAN single point with electric field gradients on a coarser k-mesh as a check (10 atoms, 1,573 k-points): 2.5 min on 4 vCPUs (Intel Xeon).", "Our DFT code, r²SCAN single point (10 atoms, 810 k-points): 21 s on 16 vCPUs (AMD EPYC).", "Together these used 32 vCPU-minutes."]}}